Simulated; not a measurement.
{"formula": "CeMnAsO", "space_group": "P4/nmm", "property": "band gap", "method": {"name": "HSE06, without phonons or spin–orbit coupling", "program": "dft", "known_error": "In our tests on 44 magnetic insulators of 3d metals, HSE06 missed the measured gap, mostly an edge of absorption, by 0.7 eV on average, and was usually too wide."}, "notes": ["HSE06 can hold up moments and open a false gap in a compound that is really a metal, as many with one d electron or a mixed valence are.", "The remaining notes are on the crystal's structure and ground state.", "r²SCAN leaves the 4f electron of trivalent Ce at the Fermi level, which can make an insulator a metal. A partly filled 4f shell has several states in r²SCAN, and a calculation can end in one that is up to 0.1 eV per atom above the lowest.", "r²SCAN can choose the wrong magnetic order, or give one to a crystal that really has none."], "caution": "The crystal's structure or ground state is in some doubt; see the notes after the results.", "structure": {"origin_choice": 2, "cell": {"a": 4.082, "c": 8.903}, "sites": [["Ce", "2c", 0.25, 0.25, 0.3672], ["Mn", "2a", 0.75, 0.25, 0], ["As", "2c", 0.25, 0.25, 0.8307], ["O", "2b", 0.75, 0.25, 0.5]], "relaxed_in": "r²SCAN", "starting_structure": "a calculated one from the Materials Project"}, "values": {"band_gap_eV": 1.67, "gap_type": "indirect, but nearly direct", "valence_top_at": "Γ", "conduction_bottom_at": "M", "least_direct_gap_eV": 1.69, "least_direct_gap_at": "Γ"}, "ground_state": {"method": "r²SCAN", "program": "dft", "energy_above_hull_meV_per_atom": 0, "band_gap_eV": 0.19, "magnetic_order": "antiferromagnetic"}, "notes_on_the_results": {"notes": ["The remaining notes are on the crystal's structure and ground state.", "In its magnetic order, a distortion shifts atoms by up to 0.02 Å, which is averaged out in the structure that is given."]}, "run_times": {"this_property": ["HSE06 single point with band energies (8 atoms, 75 k-points, bands at 9 k-points, spin-polarised): 5.7 min on 16 vCPUs (AMD EPYC)."]}}